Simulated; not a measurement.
{"property": "XPS core-level shifts at a defect", "host": "zinc-blende GaAs", "formula": "GaAs", "space_group": "F-43m", "defect": "Be on a site of Ga next to Sn on a site of Ga", "symbol": "Be_Ga–Sn_Ga(0)", "charge": 0, "series": ["Core-level shifts of Be in zinc-blende GaAs", "Core-level shifts of Sn in zinc-blende GaAs", "Core-level shifts of the host's atoms around a guest on a site of Ga next to Sn on a site of Ga in zinc-blende GaAs"], "method": "Every value is calculated by DFT, and not measured, in the plane-wave PAW program VASP 6.6.1. The cell has 216 sites, on a lattice from r²SCAN in our DFT code, with one mean-value k-point, a cutoff of 410 eV, a finer grid for the density than usual and the PAW files As_GW, Be_GW, Ga_GW and Sn_d. The start is the lowest state of this charge in an earlier search of many sites, shapes and spins, in r²SCAN and HSE06. Its relaxation is in the meta-GGA r²SCAN, as a closed shell. That state's bonds, charges and core levels are used to choose at most three atoms, within 5.5 Å of the defect. On that structure, r²SCAN, the screened hybrid HSE06 and the GGA PBEsol give each one's binding energy as the difference of two total energies (ΔSCF), without and with a whole core hole. Its electron leaves the cell, the valence electrons relax, and the atoms and the other core electrons are held. The hole has no spin, and there is no spin–orbit coupling. Such an energy holds a constant of the PAW file, so only its shift is given, from a reference in the same supercell. Our own code aligns each cell with the perfect one by its far atoms' core levels, and takes out the potential of a charged defect's images, as Kumagai and Oba's point charges (Phys. Rev. B 89, 195205) in the crystal's calculated static permittivity. Bader charges are from critic2, with the smooth valence density summed in the whole density's basins, so they can differ from all-electron ones. The warm-ups start from neutral atoms' density, which in a charged cell draws a harmless warning from VASP's mixer (BRMIX).", "definitions": "A positive shift is to a higher binding energy. It's that between two peaks of one sample, with one Fermi level, in the limit of few defects. A defect that moves the Fermi level also moves all the peaks together, which isn't counted. A charged defect's own potential is counted, with no screening by free carriers or by a nearby defect of the other sign. The initial-state part is from the Kohn–Sham core level in the ground state, and the screening part is the rest, which is negative where the electrons screen the hole better than at the reference. The final state is the one that an SCF with a closed shell reached, and there are no satellites, widths or intensities. Few atoms lie beside a dilute defect, so a shift doesn't show that its peak could be seen. A small v is a vacancy.", "lab_check": "This method missed its lab check, whose mark was a mean miss of 25%. On 36 shifts of a host's atom with one or two known bonds changed, r²SCAN's mean miss was 0.63 eV, or 56% of the measured shifts' mean size (59% in HSE06 and 52% in PBEsol). Of the 34 that were measured at 0.3 eV or more, it gave 33 the right sign and 1 almost no shift, but it gave the smaller shift of Si–H in silicon the wrong sign. All are lines of O, C, Si, Ge or As, so no metal's line was checked, and none was measured at a lone defect in a bulk crystal. They are of the same bond at a surface, at an interface or in a film, where its strain, screening and charge differ. Our shift was too large in 13 of the 14 where our defect was charged (mostly O–H), and too small in 15 of the 22 where it was neutral. On 6 shifts between two forms of a guest, mostly in heavily doped or implanted samples, r²SCAN's mean miss was 2.55 eV (89%), with every sign right. Most of that miss is from two shifts in SiO₂ between forms of opposite charge, which it made about 2.5 times too large.", "known_error": "In our tests in r²SCAN, a cell about twice as large moved 35 shifts at 16 charged defects by a mean 0.02 eV (1.5% of their mean size) and at most 0.08, and 12 shifts at 6 neutral ones by a mean 0.04 eV (6%) and at most 0.15, at a deep defect in silicon. A cutoff of 600 eV with harder PAW files for the light elements moved 20 shifts by a mean 0.01 eV (0.7%). Like atoms' core levels in the perfect cells differ by up to 0.04 eV, and mostly by under 0.01, so a shift of under 0.1 eV means little. Searching 61 defects again, with three times the random moves, found a lower state at 7 of their 183 stable charges (4%).", "notes": ["With one k-point, atoms that should be alike beside a deep defect in silicon can differ in their places and shifts, and the most shifted of them is the one given. This host's narrow gap probably gives it the same error.", "For Be 1s, r²SCAN's initial-state shifts are rough, and so are its screening parts. The whole shifts aren't affected.", "This PAW file for As freezes the shallow 3d shell that holds the hole, which can put its shifts off, above all beside O or F. "], "lines": [{"line": "Be 1s", "atom": "Be1", "which": "the defect's own Be", "neighbours_in_r²SCAN": "4 As at 2.29 to 2.30 Å", "Bader_charge_in_r²SCAN_e": 1.54, "against": "the line of Be_Ga(-1) in the same crystal", "note": "With the hole in the reference the far atoms feel only part of the charge that they do of a hole in the perfect crystal (69% in PBEsol). So some charge may have fallen towards that hole, or another final state may lie close by, and this shift is less sure.", "shift_eV": {"r²SCAN": 0.26, "HSE06": 0.26, "PBEsol": 0.24}, "agreement_between_methods": "The three methods agree on the sign. They span 0.02 eV, or 8% of their mean size.", "alignment_and_images_included_in_r²SCAN_eV": 0.2, "reference_sites_in_r²SCAN": [{"neighbours": "4 As at 2.29 to 2.30 Å", "Bader_charge_e": 1.54}]}, {"line": "Sn 3d", "atom": "Sn2", "which": "the defect's own Sn", "neighbours_in_r²SCAN": "4 As at 2.60 to 2.61 Å", "Bader_charge_in_r²SCAN_e": 0.8, "against": "the line of Sn_Ga(+1) in the same crystal", "shift_eV": {"r²SCAN": -0.27, "HSE06": -0.27, "PBEsol": -0.25}, "agreement_between_methods": "The three methods agree on the sign. They span 0.02 eV, or 8% of their mean size.", "parts_in_r²SCAN_eV": {"initial_state": -0.27, "screening": 0.0}, "alignment_and_images_included_in_r²SCAN_eV": -0.19, "reference_sites_in_r²SCAN": [{"neighbours": "4 As at 2.60 Å", "Bader_charge_e": 0.81}]}, {"line": "As 3d", "atom": "As6", "which": "the As whose bonds the defect changes most, or one of several such, which is on or near a site of its own, 2.3 Å from the nearest part of the defect", "neighbours_in_r²SCAN": "1 Be at 2.30 Å, 2 Ga at 2.46 Å and 1 Sn at 2.60 Å", "Bader_charge_in_r²SCAN_e": -0.86, "against": "the line of As in the perfect crystal", "shift_eV": {"r²SCAN": 0.06, "HSE06": 0.07, "PBEsol": 0.06}, "agreement_between_methods": "The three methods agree that it's within 0.1 eV of zero. They span 0.01 eV.", "parts_in_r²SCAN_eV": {"initial_state": 0.07}, "alignment_and_images_included_in_r²SCAN_eV": 0.01, "reference_sites_in_r²SCAN": [{"neighbours": "4 Ga at 2.45 Å", "Bader_charge_e": -0.67}]}], "structure_in_r²SCAN": {"shape": "One Be lies on a 4-fold site of Ga, with 4 As at 2.29 to 2.30 Å. One Sn lies on a 4-fold site of Ga, with 4 As at 2.60 to 2.61 Å. Those two atoms are 4.00 Å apart.", "largest_force_eV_per_Å": 0.02, "triplet_above_the_closed_shell_at_this_structure_and_k_point_eV": 1.52, "nearest_and_most_shifted_atoms": {"columns": "atom, x, y and z (Å from the defect's middle), Bader charge (e), and initial-state shift (eV; As 3d, Be 1s, Ga 2p and Sn 3d) from its own site in the perfect crystal, or for one of the defect's own atoms from its reference. The initial-state shifts of Ga are rough here, with the d shell frozen, which has moved them by up to 0.6 eV, or more than their size", "rows": ["Be1 1.414 -1.415 0.026 +1.54 +0.25", "Sn2 -1.414 1.415 -0.026 +0.80 -0.27", "As3 2.713 -2.713 -1.333 -0.91 -0.30", "As4 0.056 -2.715 1.326 -0.91 -0.27", "As5 2.715 -0.055 1.324 -0.91 -0.27", "As6 0.140 -0.139 -1.409 -0.86 +0.07", "As7 -2.939 -0.047 1.498 -0.67 +0.27", "As8 0.048 2.940 1.498 -0.67 +0.27", "As9 -2.939 2.941 -1.495 -0.67 +0.32", "Ga10 4.177 -4.176 -0.027 +0.66 -0.10", "Ga11 1.359 -4.178 2.796 +0.66 -0.09", "Ga12 4.178 -1.358 2.795 +0.66 -0.08", "Ga13 1.409 -4.177 -2.794 +0.66 -0.08", "Ga14 4.178 -1.407 -2.794 +0.66 -0.08", "Ga15 -1.410 -4.181 0.027 +0.66 -0.06", "Ga16 4.181 1.411 0.026 +0.66 -0.06", "Ga17 -4.316 4.318 0.021 +0.67 +0.11"]}, "references": {"Be_Ga(-1)": "One Be lies on a 4-fold site of Ga, with 4 As at 2.29 to 2.30 Å.", "Sn_Ga(+1)": "One Sn lies on a 4-fold site of Ga, with 4 As at 2.60 Å."}, "primitive_cell_Å": ["2.8340 -2.8341 0.0000", "-2.8340 0.0000 -2.8340", "2.8340 2.8341 0.0000"], "supercell_matrix": [[3, 6, 3], [3, 0, 3], [3, 0, -3]], "nearest_image_Å": 17}, "run_times": ["r²SCAN relaxation in VASP, with core levels and a triplet's single point, 3 runs (216 atoms): 1,097 to 1,410 s each on 16 vCPUs (AMD EPYC).", "r²SCAN relaxation of the perfect cell in VASP, with core levels (216 atoms): 655 s on 16 vCPUs (AMD EPYC).", "r²SCAN single point in VASP, and its Bader charges in critic2, 4 runs (216 atoms): 976 to 1,176 s each on 16 vCPUs (AMD EPYC, Intel Xeon).", "r²SCAN single points without a core hole and with each, in VASP, from a semilocal warm-up, 4 runs (216 atoms): 1,392 to 2,387 s each on 16 vCPUs (AMD EPYC).", "HSE06 single point without a core hole, in VASP, from a semilocal warm-up, 4 runs (216 atoms): 1,531 to 3,743 s each on 16 vCPUs (AMD EPYC, Intel Xeon).", "HSE06 single point with a core hole, in VASP, from a semilocal warm-up, 6 runs (216 atoms): 1,807 to 2,939 s each on 16 vCPUs (AMD EPYC, Intel Xeon).", "PBEsol single points without a core hole and with each, in VASP, from a semilocal warm-up, 4 runs (216 atoms): 412 to 1,017 s each on 16 vCPUs (AMD EPYC, Intel Xeon).", "PBEsol single point without a core hole, in VASP, from a semilocal warm-up (216 atoms): 140 s on 16 vCPUs (Intel Xeon)."]}